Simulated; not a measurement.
{"formula": "Nb9O21(PO4)", "space_group": "I-4", "property": "lattice thermal conductivity", "of": {"temperature_K": 300}, "method": {"name": "harmonic phonons by finite displacements in r²SCAN", "program": "Our DFT code for the forces and phonopy 4.13 for the interpolation, with our own scripts for the force constants and sums", "known_error": "In our tests of r²SCAN, 11 of 136 crystals with a measured structure had an imaginary mode, and in 7 crystals whose lowest mode was at 20i to 73i cm⁻¹, VASP's lay within 9 cm⁻¹ of it."}, "notes": ["Wavevectors q are in the reciprocal axes of the conventional cell. After ≡ comes the shortest equivalent one.", "The remaining notes are on the crystal's structure and ground state.", "The gap in r²SCAN is typically 20 to 30% too narrow, by our tests."], "caution": "Some of these results are doubtful; see the notes after them.", "values": {"conductivity_W_per_m_K": null}, "structure": {"cell": {"a": 15.671, "c": 3.823}, "sites": [["Nb", "2a", 0, 0, 0], ["Nb", "8g", 0.1093, 0.2181, -0.0068], ["Nb", "8g", 0.1131, 0.6709, -0.0036], ["P", "2c", 0, 0.5, 0.25], ["O", "2b", 0, 0, 0.5], ["O", "8g", 0.0106, 0.7198, -0.0097], ["O", "8g", 0.0508, 0.4352, 0.469], ["O", "8g", 0.053, 0.116, -0.0023], ["O", "8g", 0.1128, 0.252, 0.4912], ["O", "8g", 0.1554, 0.3553, -0.0095], ["O", "8g", 0.1753, 0.7799, 0.0175]], "relaxed_in": "r²SCAN", "starting_structure": "a measured one from the Crystallography Open Database"}, "ground_state": {"method": "r²SCAN", "program": "our DFT code", "energy_above_hull_meV_per_atom": 0, "magnetic_order": "none"}, "notes_on_the_results": {"notes": ["No conductivity was calculated, since the Boltzmann equation needs every phonon to be real.", "There are imaginary modes at 3 of the 4 wavevectors that were calculated. The lowest calculated mode is 149i cm⁻¹ at the zone-boundary point q = (0, 0, 1) ≡ (1, 0, 0). It has 76% of its kinetic energy on Nb and 24% on O, and moves the atoms mostly along c. Nb moves furthest. So the crystal would distort at 0 K, unless zero-point motion prevents it. Heat can make such a structure stable, which harmonic phonons can't show."]}, "run_times": {"this_property": ["Our DFT code, r²SCAN single point (35 atoms, 40 k-points): 39 s on 4 vCPUs (AMD EPYC).", "Our DFT code, r²SCAN single point, 241 runs: from 14 s (35 atoms, 40 k-points) to 55 s (70 atoms, 20 k-points) on 16 vCPUs, summing to 2.4 h.", "Our DFT code, r²SCAN DFPT permittivity and Born charges with their ground state (35 atoms, 40 k-points, further k-points of its own for the field's response): 40 s on 16 vCPUs (AMD EPYC).", "phonopy, phonon spectrum and thermal properties from given force constants (35 atoms): 19 s on 4 vCPUs (AMD EPYC).", "phonopy, phonon density of states from given force constants (35 atoms): 8 s on 4 vCPUs (AMD EPYC).", "Together these used 38 vCPU-hours."]}}